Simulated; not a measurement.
{"material": "amorphous SiO₂/largely crystalline HfO₂ with an oxide layer of 50% Ge and 50% V, at 3.6×10¹⁴ cations/cm²", "family": "thinner and thicker dipole layers between amorphous silica and largely crystalline hafnia", "design": {"dopant": "V", "codopant": "Ge", "share": 50, "cations": 4}, "added_cations_1e14_per_cm2": {"Ge": 1.81, "V": 1.81}, "method": "Learned potentials made this structure. NEP89 quenched the two films, and PET-MAD relaxed them, and then, with every mass set to 25 u, melted the middle of the stack at 5000 K, held it at 3200 K for 4.5 ps, cooled it to 1400 K in 9 ps and then to 100 K, and relaxed it. r²SCAN at 500 eV (PAW, Γ point, dipole correction) then relaxed it for up to 12 steps, towards 0.12 eV/Å. Atoms tagged 0 stayed where the potentials put them, and those tagged 2 moved as one body. The undoped stacks' and crystalline oxides' values were calculated beforehand in the DFT code, with the same PAW files. A threshold shift is the vacuum step of a blank, which is the same stack with a layer of HfO₂, less this stack's. The blank's layer has as many cations as this one. What HSE06 adds to the blank is taken from a blank with eight. No cell was tested for whether bonds still join the silica to the hafnia.", "check_against_measurements": "At this dose the method failed its check. With La, Al and Y, mean shifts from the blank were 0.165 V off, where predicting no shift gives 0.166, though the three came out in the measured order. From the stack with no layer, which wasn't the check's zero, they were 0.05 V off. The measured values were interpolated or scaled from other doses, and the other elements and quantities are unchecked at this one. No measured shift was compared for Ge. No measured shift was compared for V.", "limits": "There is no silicon channel, gate metal or fixed charge, and the layer was put at the interface by hand. The potentials have no explicit long-range electrostatics. PET-MAD's energies favour large dipoles more than r²SCAN's do, so it probably exaggerates differences between layers. The slab's free faces can set its gap. The melt's height is fixed by an assumed volume for each oxide, which the added thickness mostly repeats.", "note": "This is one small glass. Its step scatters from glass to glass by 0.6 to 1.2 V, depending on the layer, so only the mean of many is a prediction. A state's shares are as the DFT code divides it among the atoms, and another division would give other shares.", "zero_of_the_shifts": "The blank only adds HfO₂ to HfO₂, which should shift nothing, yet its vacuum step lies 0.21 ± 0.05 V from that of the stack with no layer, for an unknown cause. So the zero of these shifts is unsure by about that much, and those from the blank were mostly more negative than the measured ones. This layer's mean shift is negative from the blank and positive from the stack with no layer, so the calculation doesn't show which way it moves a threshold.", "threshold_shift_of_all_cells_V": {"mean": -0.14, "standard_error": 0.072, "cells": 121, "mean_from_the_stack_with_no_layer": 0.063}, "r2SCAN": {"vacuum_step_hafnia_less_silica_eV": -2.409, "slab_gap_eV": 2.138, "highest_filled_state_shares": {"O": 0.96, "Si": 0.03, "Hf": 0.01, "Ge": 0.0, "V": 0.0}, "lowest_empty_state_shares": {"O": 0.26, "Si": 0.0, "Hf": 0.03, "Ge": 0.0, "V": 0.71}, "threshold_shift_V": 0.617, "largest_force_left_eV_per_angstrom": 0.245, "dopants": {"Ge": {"effective_coordination_number": 4.71, "oxygen_bond_angstrom": 1.848, "share_of_its_oxygens_on_Si": 0.1, "share_of_its_oxygens_on_Hf": 0.9}, "V": {"effective_coordination_number": 3.79, "oxygen_bond_angstrom": 1.716, "share_of_its_oxygens_on_Si": 0.0, "share_of_its_oxygens_on_Hf": 0.86}}, "Si_O_Si_bridges": 45, "oxygens_on_one_Si": 6, "O_O_bonds": 0}, "structure_from_the_learned_potentials": {"cell_angstrom": [10.5, 10.5, 28.0], "elements": "O Si O O O O O O O O O O O Si Si Si O O Si Si O O O O Si Si O Si Si O Si O Si O O O O Si O Si Si O O O Si O O O O O Si O O O O O O O Si O Si O Si O O Si Si Si Si O O O O Hf O O O Hf O O O Hf O O Hf O O Hf Hf O O Hf O O O O Hf O O O O Hf Hf O Hf O Hf Hf O Hf O O O Hf O O Hf O O Hf O O O Hf Hf O Hf O O O O Hf Hf O O Hf O O O O O Hf O O O Ge O O O O V O O Ge O O V", "tags": "1001100011101111001100100000111001101100011111010110100111100001110011001211212221112211222111111221212222212112122211212211211122122112211122211111111111111", "positions_angstrom": [[7.344, 9.226, 11.726], [8.002, 7.991, 6.0], [7.133, 3.147, 7.371], [7.999, 6.5, 9.425], [1.095, 6.607, 10.559], [8.863, 3.274, 5.463], [6.727, 7.056, 5.613], [1.797, 2.548, 8.45], [9.5, 7.676, 11.978], [4.861, 5.285, 12.76], [3.295, 7.888, 9.888], [3.029, 1.208, 6.536], [9.715, 10.312, 12.026], [5.981, 10.09, 11.91], [9.34, 3.747, 11.423], [1.854, 7.645, 14.294], [7.755, 9.486, 5.338], [6.931, 1.698, 5.114], [4.73, 4.824, 11.248], [3.848, 9.692, 14.117], [6.109, 5.636, 7.746], [7.339, 0.576, 7.474], [10.118, 3.638, 9.994], [2.779, 5.827, 8.352], [5.842, 5.8, 6.159], [6.678, 1.872, 8.241], [9.803, 2.257, 7.919], [6.895, 0.259, 5.916], [4.526, 8.858, 9.416], [1.024, 6.745, 13.238], [0.153, 6.547, 11.903], [10.271, 7.116, 8.131], [10.006, 3.238, 6.6], [1.276, 1.142, 13.057], [5.127, 3.249, 11.088], [5.298, 10.439, 5.918], [5.792, 5.622, 10.351], [6.564, 2.507, 11.177], [10.113, 4.796, 7.046], [2.876, 5.554, 6.752], [8.895, 7.682, 8.789], [7.098, 1.928, 9.759], [7.707, 3.628, 11.517], [5.014, 9.858, 10.607], [8.92, 9.062, 11.399], [9.77, 2.482, 12.335], [8.03, 8.326, 7.584], [3.25, 5.233, 10.745], [1.516, 6.285, 6.167], [3.562, 0.745, 14.37], [0.127, 1.145, 11.952], [4.183, 9.732, 8.083], [6.377, 1.174, 12.087], [0.881, 2.665, 5.951], [4.234, 6.1, 6.028], [9.166, 8.91, 9.799], [5.198, 9.562, 13.219], [7.612, 5.632, 17.045], [2.572, 6.418, 9.868], [3.01, 3.944, 6.558], [10.464, 6.344, 6.707], [6.355, 4.455, 5.344], [4.367, 0.51, 7.121], [9.871, 5.134, 12.024], [0.528, 1.265, 10.346], [6.399, 6.414, 9.13], [2.219, 2.569, 6.87], [7.271, 3.165, 5.758], [0.334, 2.401, 9.198], [5.762, 7.891, 9.042], [9.401, 7.14, 5.701], [5.075, 1.674, 8.024], [7.435, 7.878, 15.42], [9.224, 10.067, 22.458], [3.884, 2.055, 19.054], [7.488, 9.965, 19.125], [5.724, 8.604, 21.065], [9.272, 5.963, 18.695], [2.224, 0.826, 20.878], [2.225, 3.352, 21.066], [7.475, 0.861, 22.834], [6.002, 5.982, 18.799], [0.398, 4.678, 19.008], [9.227, 2.446, 17.629], [7.473, 7.485, 21.354], [3.973, 6.111, 22.826], [9.974, 4.876, 16.78], [2.206, 2.142, 14.523], [2.225, 10.069, 22.459], [3.976, 8.919, 22.886], [9.222, 0.821, 20.875], [5.741, 0.576, 18.718], [7.609, 7.293, 19.185], [0.694, 9.876, 18.116], [3.792, 3.352, 15.746], [9.512, 7.596, 17.323], [7.573, 8.696, 17.448], [3.975, 0.861, 22.829], [2.225, 8.602, 21.067], [7.67, 4.625, 19.151], [5.725, 6.078, 20.873], [3.895, 4.966, 14.421], [3.974, 2.236, 21.359], [9.224, 3.347, 21.07], [5.724, 4.82, 22.455], [7.471, 3.671, 22.885], [3.973, 7.487, 21.356], [0.644, 3.224, 17.585], [7.473, 8.919, 22.881], [2.088, 6.005, 18.844], [2.598, 4.24, 17.897], [0.476, 3.668, 22.885], [8.033, 3.347, 15.609], [5.725, 10.07, 22.458], [9.226, 8.598, 21.067], [0.472, 6.109, 22.835], [9.131, 0.685, 18.648], [4.002, 6.879, 19.171], [9.228, 6.071, 20.874], [2.204, 0.66, 18.71], [2.219, 6.075, 20.876], [3.975, 3.67, 22.884], [5.664, 2.034, 17.259], [4.158, 8.436, 17.383], [0.474, 7.482, 21.36], [2.824, 6.514, 14.975], [7.287, 3.32, 17.624], [3.815, 9.925, 18.751], [0.475, 8.918, 22.886], [7.474, 6.112, 22.826], [5.833, 9.757, 17.236], [2.224, 4.819, 22.458], [7.473, 2.234, 21.36], [5.749, 7.292, 17.34], [5.858, 5.582, 15.05], [0.475, 2.233, 21.359], [5.724, 3.353, 21.064], [2.147, 7.581, 17.499], [3.921, 8.99, 15.575], [0.562, 1.85, 19.211], [5.727, 0.827, 20.877], [9.224, 4.818, 22.458], [0.472, 0.859, 22.83], [0.444, 7.157, 19.314], [2.071, 1.751, 17.016], [4.07, 3.131, 17.488], [8.798, 10.186, 16.991], [0.383, 3.086, 15.317], [0.852, 8.41, 15.366], [8.777, 5.563, 14.48], [9.451, 4.168, 15.295], [2.664, 3.712, 13.516], [7.372, 1.938, 19.177], [0.571, 8.4, 17.104], [5.325, 4.343, 17.922], [2.654, 8.786, 13.443], [7.346, 6.223, 15.412]]}, "structure_after_r2SCAN": {"cell_angstrom": [10.5, 10.5, 28.0], "elements": "O Si O O O O O O O O O O O Si Si Si O O Si Si O O O O Si Si O Si Si O Si O Si O O O O Si O Si Si O O O Si O O O O O Si O O O O O O O Si O Si O Si O O Si Si Si Si O O O O Hf O O O Hf O O O Hf O O Hf O O Hf Hf O O Hf O O O O Hf O O O O Hf Hf O Hf O Hf Hf O Hf O O O Hf O O Hf O O Hf O O O Hf Hf O Hf O O O O Hf Hf O O Hf O O O O O Hf O O O Ge O O O O V O O Ge O O V", "tags": "1001100011101111001100100000111001101100011111010110100111100001110011001211212221112211222111111221212222212112122211212211211122122112211122211111111111111", "positions_angstrom": [[7.481, 9.118, 11.685], [8.002, 7.991, 6.0], [7.133, 3.147, 7.371], [8.019, 6.503, 9.429], [1.173, 6.512, 10.588], [8.863, 3.274, 5.463], [6.727, 7.056, 5.613], [1.797, 2.548, 8.45], [9.792, 7.76, 12.09], [5.015, 5.251, 12.802], [3.312, 7.878, 9.888], [3.029, 1.208, 6.536], [9.725, 10.388, 12.027], [6.094, 9.926, 11.88], [9.455, 3.671, 11.512], [2.146, 7.007, 14.324], [7.755, 9.486, 5.338], [6.931, 1.698, 5.114], [4.85, 4.792, 11.282], [4.169, 9.046, 14.18], [6.109, 5.636, 7.746], [7.339, 0.576, 7.474], [10.151, 3.565, 10.047], [2.779, 5.827, 8.352], [5.842, 5.8, 6.159], [6.678, 1.872, 8.241], [9.803, 2.257, 7.919], [6.895, 0.259, 5.916], [4.543, 8.834, 9.399], [1.139, 6.334, 13.267], [0.244, 6.461, 11.93], [10.271, 7.116, 8.131], [10.006, 3.238, 6.6], [1.582, 0.855, 12.835], [5.251, 3.208, 11.161], [5.298, 10.439, 5.918], [5.916, 5.553, 10.367], [6.636, 2.378, 11.226], [10.113, 4.796, 7.046], [2.876, 5.554, 6.752], [8.895, 7.682, 8.789], [7.114, 1.897, 9.759], [7.867, 3.339, 11.698], [5.083, 9.785, 10.608], [9.072, 9.042, 11.42], [10.18, 2.527, 12.457], [8.03, 8.326, 7.584], [3.386, 5.229, 10.758], [1.516, 6.285, 6.167], [3.659, 0.002, 14.598], [0.302, 1.086, 11.902], [4.183, 9.732, 8.083], [6.405, 1.025, 12.103], [0.881, 2.665, 5.951], [4.234, 6.1, 6.028], [9.274, 8.86, 9.824], [5.411, 9.249, 13.175], [8.066, 4.746, 17.046], [2.643, 6.381, 9.88], [3.01, 3.944, 6.558], [10.464, 6.344, 6.707], [6.355, 4.455, 5.344], [4.367, 0.51, 7.121], [9.748, 5.183, 11.944], [0.556, 1.202, 10.286], [6.427, 6.39, 9.128], [2.219, 2.569, 6.87], [7.271, 3.165, 5.758], [0.342, 2.371, 9.181], [5.762, 7.849, 9.035], [9.401, 7.14, 5.701], [5.075, 1.674, 8.024], [7.964, 6.992, 15.488], [9.787, 9.186, 22.538], [4.501, 1.173, 19.247], [8.041, 9.116, 19.183], [6.286, 7.722, 21.145], [9.809, 5.111, 18.77], [2.787, -0.055, 20.958], [2.788, 2.471, 21.146], [8.037, -0.021, 22.914], [6.497, 5.115, 18.84], [0.946, 3.86, 19.093], [9.785, 1.584, 17.71], [8.036, 6.604, 21.434], [4.535, 5.23, 22.906], [10.443, 3.988, 16.889], [2.642, 1.625, 14.319], [2.787, 9.188, 22.539], [4.538, 8.038, 22.966], [9.785, -0.06, 20.955], [6.259, -0.251, 18.786], [8.129, 6.422, 19.236], [1.242, 9.097, 18.238], [4.228, 2.718, 15.711], [10.066, 6.729, 17.409], [8.112, 7.854, 17.523], [4.537, -0.02, 22.909], [2.787, 7.72, 21.147], [8.198, 3.775, 19.181], [6.288, 5.196, 20.953], [4.338, 4.423, 14.419], [4.537, 1.355, 21.439], [9.787, 2.466, 21.15], [6.287, 3.939, 22.535], [8.034, 2.79, 22.964], [4.535, 6.606, 21.436], [1.212, 2.409, 17.718], [8.036, 8.038, 22.961], [2.65, 5.219, 18.916], [3.138, 3.482, 17.985], [1.038, 2.787, 22.964], [8.573, 2.434, 15.665], [6.288, 9.189, 22.538], [9.788, 7.717, 21.146], [1.034, 5.228, 22.914], [9.7, -0.172, 18.707], [4.551, 6.036, 19.258], [9.79, 5.189, 20.954], [2.812, -0.17, 18.865], [2.781, 5.194, 20.956], [4.537, 2.789, 22.964], [6.121, 1.177, 17.282], [4.709, 7.642, 17.354], [1.036, 6.6, 21.44], [3.035, 5.791, 14.965], [7.78, 2.457, 17.679], [4.37, 9.061, 18.79], [1.037, 8.037, 22.966], [8.036, 5.231, 22.906], [6.387, 8.918, 17.296], [2.786, 3.938, 22.538], [8.036, 1.352, 21.44], [6.232, 6.422, 17.363], [6.391, 4.693, 14.964], [1.037, 1.352, 21.438], [6.287, 2.472, 21.144], [2.687, 6.802, 17.559], [4.509, 8.226, 15.541], [1.125, 1.021, 19.299], [6.289, -0.054, 20.957], [9.787, 3.937, 22.538], [1.035, -0.023, 22.91], [0.989, 6.335, 19.391], [2.869, 1.082, 17.281], [4.495, 2.266, 17.435], [9.389, 9.294, 17.07], [1.004, 2.288, 15.437], [1.32, 7.816, 15.5], [9.362, 4.675, 14.561], [9.972, 3.282, 15.382], [3.282, 3.166, 13.368], [7.891, 1.086, 19.219], [1.09, 7.625, 17.22], [5.822, 3.457, 17.992], [3.02, 8.106, 13.503], [7.86, 5.345, 15.418]]}, "run_times": ["melt and quench of 2 cells with the learned potential PET-MAD, 64 runs (157 atoms): 1,964 to 4,456 s each on 4 vCPUs (AMD EPYC, Intel Xeon).", "r²SCAN relaxation, 128 runs (157 atoms): 90 to 927 s each on 16 vCPUs (AMD EPYC, Intel Xeon).", "HSE06 single point, 4 runs (157 atoms): 409 to 701 s each on 16 vCPUs (AMD EPYC)."]}